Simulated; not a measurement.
{"formula": "VWMo", "space_group": "I4mm", "property": "phonon-limited electrical resistivity", "method": {"name": "Harmonic phonons and their coupling to the electrons by linear response in r²SCAN, without spin–orbit coupling, and then the Boltzmann equation, whose result our own script scales to the converged plasma energy", "program": "dft", "known_error": "In our tests it gave 0.35 to 1.6 times the measured resistivities of 37 compounds, and typically 0.85 times."}, "notes": ["W and Mo are ordered here on sites with like surroundings, over which a real sample may mix them at random. The resistivity is the ordered model's. Scattering by disorder is left out, and can far outweigh the phonons', so the disordered alloy's may be many times higher.", "The mesh of phonons stands for a supercell 12 Å wide. The electrons' smearing of 0.4 eV, with which the phonons were calculated, can hide a weak charge-density wave. For the sums over the Fermi surface, the phonons and their coupling were interpolated onto a much denser mesh.", "The resistivity that is given without an axis is the inverse of the conductivity's mean over directions, the mean free path is a mean too, and the plasma energy a root mean square.", "Spin–orbit coupling is left out, which may matter with W.", "In our tests on 20 superconductors, λ in r²SCAN was typically 1.5 times the value inferred from experiment."], "caution": "Some of these results are doubtful; see the notes after them.", "structure": {"cell": {"a": 3.098, "c": 9.276}, "sites": [["V", "2a", 0, 0, 0], ["W", "2a", 0, 0, 0.3335], ["Mo", "2a", 0, 0, 0.6639]], "relaxed_in": "r²SCAN", "starting_structure": "a calculated one from the Open Quantum Materials Database"}, "values": {"resistivity_300K_microohm_cm": 4.0, "resistivity_by_axis_300K_microohm_cm": {"a": 3.9, "c": 4.3}, "resistivity_rise_300K_percent_per_K": 0.39, "resistivity_77K_microohm_cm": 0.4, "resistivity_of_8nm_wire_along_best_of_three_axes_300K_microohm_cm": 16, "current_weighted_mean_free_path_300K_nm": 23, "drude_lifetime_300K_fs": 26, "electronic_thermal_conductivity_by_wiedemann_franz_300K_W_per_m_K": 180, "plasma_energy_eV": 6.9, "plasma_energy_by_axis_eV": {"a": 7.0, "c": 6.6}, "root_mean_square_fermi_speed_1e6_m_per_s": 0.84, "states_of_both_spins_at_fermi_level_per_eV_per_atom": 0.38, "electron_phonon_coupling_lambda": 0.18, "transport_electron_phonon_coupling": 0.18, "phonon_energy_below_which_half_of_the_transport_coupling_lies_meV": 27, "phonon_energy_below_which_half_of_the_resistivity_at_77K_lies_meV": 19}, "ground_state": {"method": "r²SCAN", "program": "dft", "energy_above_hull_meV_per_atom": 0, "magnetic_order": "none"}, "notes_on_the_results": {"notes": ["In μΩ cm, the resistivity is 1207 times the transport coupling, λ_tr, over the square of the plasma energy in eV, times 0.91 for how fully 300 K excites the phonons, and times 0.97 for the rest: the current favours the states that scatter least, and the bands change within kT of the Fermi level. The rise with temperature and the value at 77 K are by Ziman's formula, which at 77 K lay 10 to 80% above the full Boltzmann equation in our tests.", "The wire is a square one along a, the best of three directions at right angles, whose walls scatter every electron diffusely. Wires in other directions may differ: in our two tests on cubic metals, they gave up to 7% more in NiAl, and about twice as much in ReO₃.", "The mean free path isn't scaled to the converged plasma energy, and its convergence with the mesh for the Fermi surface wasn't checked. With an eighth of the points on the mesh for the Fermi surface, the resistivity comes out within 1%, and the wire's differs by under 1%. The full mesh's density of states is within 3% of the converged one. The phonons' own mesh wasn't refined. At q = (0.5, 0, 0.5) in the reciprocal axes of the cell that is given, where a distortion would double the primitive cell, the phonons are merely interpolated, so an instability there could be missed."]}, "run_times": {"this_property": ["r²SCAN single point (3 atoms, 243 k-points): 5 s on 4 vCPUs (Intel Xeon).", "r²SCAN relaxation (3 atoms, 800 k-points, 6 steps): 18 s on 4 vCPUs (Intel Xeon).", "r²SCAN relaxation (3 atoms, 4,500 k-points, 6 steps): 14 s on 16 vCPUs (Intel Xeon).", "r²SCAN DFPT electron–phonon coupling with its ground state, Boltzmann resistivity and Eliashberg equations (3 atoms, 864 k-points, 32-point q-mesh, 16,384-point fine k- and q-mesh): 38 min on 16 vCPUs (Intel Xeon).", "Together these used 10 vCPU-hours."]}}